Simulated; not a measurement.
{"formula": "Zr4Co4Ge7", "space_group": "I4/mmm", "property": "magnetic moments under pressure", "method": {"name": "r²SCAN, from cells of slightly less and more volume with the shape and atoms relaxed, at 0 K", "program": "dft", "known_error": "In our tests of r²SCAN on three strongly magnetic metals, the net moment's fall with pressure was within 12% of the measured one in two of them, but three times too small in YFe₂, and in 29 crystals whose d ln m/d ln V was 1 or more, another meta-GGA found no magnetic order in half, and typically differed by a factor of two in the rest."}, "caution": "The crystal's structure or ground state is in some doubt; see the notes after the results.", "values": {"log_moment_slope_with_log_volume": 5.55, "hydrostatic_bulk_modulus_GPa": 157}, "structure": {"cell": {"a": 13.169, "c": 5.237}, "sites": [["Zr", "8h", 0.361, 0.361, 0], ["Zr", "8i", 0.1967, 0, 0], ["Co", "16k", 0.1477, 0.6477, 0.25], ["Ge", "4e", 0, 0, 0.2503], ["Ge", "8h", 0.2082, 0.2082, 0], ["Ge", "8i", 0.4065, 0, 0], ["Ge", "8j", 0.2069, 0.5, 0]], "relaxed_in": "r²SCAN", "starting_structure": "a calculated one from the Materials Project"}, "ground_state": {"method": "r²SCAN", "program": "dft", "energy_above_hull_meV_per_atom": 0, "magnetic_order": "antiferromagnetic"}, "notes_on_the_results": {"notes": ["With 2% less and more volume (steps of 0.02 in ln V), and the shape and atoms relaxed, in the same magnetic order, the pressure changes by +3.27 and −3.01 GPa, which is a bulk modulus of 157 GPa. Each 1% of volume changes a by 0.31% and c by 0.39%.", "The integral of the spin density's size, which is 0.21 μB per atom, changes by −12.33% when squeezed and by +9.87% when stretched, so d ln m/d ln V is 5.55.", "The remaining notes are on the crystal's structure and ground state.", "DFT often gives a metal weak moments that the real one lacks, so this one's may not be real."]}, "run_times": {"this_property": ["r²SCAN relaxation in a fixed cell, 5 runs (30 atoms, 192 k-points, spin-polarised): from 85 s (2 steps) to 2.6 min (4 steps) on 16 vCPUs (AMD EPYC), summing to 9.7 min."]}}